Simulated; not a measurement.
{"formula": "BaZnSi", "space_group": "P6_3/mmc", "property": "electric field gradients and quadrupole couplings", "method": {"name": "r²SCAN", "program": "dft", "known_error": "In our tests on 74 crystals, 83 quadrupole couplings of various elements lay typically 10% from the measured ones, and within 25% four times in five, though small ones can be far off."}, "notes": ["The gradients are for atoms at rest. Vzz is the tensor's principal value of largest size. A coupling is the size of eQVzz/h, for the isotope's tabulated quadrupole moment Q (Stone, IAEA, INDC(NDS)-0833, 2021)."], "caution": "Some of these results are doubtful; see the notes after them.", "structure": {"cell": {"a": 4.349, "c": 9.848}, "sites": [["Ba", "2a", 0, 0, 0], ["Zn", "2c", "1/3", "2/3", 0.25], ["Si", "2d", "1/3", "2/3", 0.75]], "relaxed_in": "r²SCAN", "starting_structure": "a measured one from the Crystallography Open Database"}, "values": {"sites": {"Ba": {"Vzz_1e21_V_per_m2": -7.11, "asymmetry": 0.0, "isotope": "137Ba", "quadrupole_coupling_size_MHz": 40.6, "highest_NQR_line_MHz": 20.3}, "Zn": {"Vzz_1e21_V_per_m2": 11.4, "asymmetry": 0.0, "Vzz_axis": "along c", "isotope": "67Zn", "quadrupole_coupling_size_MHz": 33.6, "highest_NQR_line_MHz": 10.1}, "Si": {"Vzz_1e21_V_per_m2": -1.18, "asymmetry": 0.0}}}, "ground_state": {"method": "r²SCAN", "program": "dft", "energy_above_hull_meV_per_atom": 0, "magnetic_order": "none"}, "notes_on_the_results": {"notes": ["At Ba and Si, a coarser mesh of k-points may change the gradient by up to a quarter, or by 0.04 × 10²¹ V/m² where it is small."]}, "run_times": {"this_property": ["r²SCAN single point with electric field gradients (6 atoms, 3,249 k-points): 10 s on 16 vCPUs (AMD EPYC).", "r²SCAN single point with electric field gradients (6 atoms, 1,575 k-points): 10 s on 4 vCPUs (AMD EPYC).", "Together these used 3.3 vCPU-minutes."]}}